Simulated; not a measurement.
{"formula": "MgTi5Pt6", "space_group": "Immm", "property": "magnetic ground state among collinear orders", "method": {"name": "r²SCAN", "program": "dft", "known_error": "On metals with no moment on V to Ni or in an f shell in our tests, it told rightly whether a magnet has a net moment or is an antiferromagnet in 4 of 7, gave moments to 7 of 18 that have no magnetic order, and made weak magnets' moments several times too large. Its competing phases and elements may have used any of our builds. Put on one zero, their energies agreed within 0.13 meV per atom in nine of ten, but about one magnetic run in fifty ended in another state."}, "notes": ["The moments are spins alone, and a site's is that within a sphere whose radius is about 0.4 of its atom's shortest bond.", "A label such as Ti1 counts that element's sites, in the structure's order.", "The values with spin–orbit coupling rest on a further run, with no atom moved and the spins started along c. All the others leave it out.", "r²SCAN can give a metal moments that are too large, or that the real one lacks, and can choose the wrong order."], "caution": "Some of these results are doubtful; see the notes after them.", "values": {"magnetic_order": "antiferromagnetic", "kind_of_order_is_decided_in_this_method": true, "net_moment_μB_per_formula_unit": 0.0, "site_moments_μB": {"Ti1": [0.53, -0.53], "Ti2": [0.75, -0.75], "Ti3": [0.45, -0.45]}, "with_spin_orbit": {"sizes_of_spin_moments_μB": {"Ti": {"from": 0.45, "to": 0.74}}}, "without_it_on_the_same_k_points": {"sizes_of_spin_moments_μB": {"Ti": {"from": 0.46, "to": 0.75}}}, "list_of_orders": [{"order": "the ground state's order (spins opposed in all of the Ti2–Ti3 pairs at 3.81 Å, none of the Ti2–Ti2 pairs at 3.92 Å and none at 4.03 Å)", "energy_meV_per_magnetic_atom": -4.4}, {"order": "spins opposed in half of the Ti2–Ti3 pairs at 3.81 Å, none of the Ti2–Ti2 pairs at 3.92 Å and none at 4.03 Å", "energy_meV_per_magnetic_atom": -1.6}, {"order": "parallel spins", "energy_meV_per_magnetic_atom": 0}]}, "structure": {"cell": {"a": 4.029, "b": 7.603, "c": 12.079}, "sites": [["Mg", "2a", 0, 0, 0], ["Ti", "2d", 0.5, 0, 0.5], ["Ti", "4i", 0, 0, 0.3364], ["Ti", "4j", 0.5, 0, 0.1739], ["Pt", "4h", 0, 0.2532, 0.5], ["Pt", "8l", 0, 0.2487, 0.1677]], "relaxed_in": "r²SCAN", "starting_structure": "a calculated one from the Alexandria database"}, "ground_state": {"method": "r²SCAN", "program": "dft", "energy_above_hull_meV_per_atom": 42}, "notes_on_the_results": {"notes": ["By their coarse meshes of k-points, the list's energies can be several meV off.", "Spins are parallel out to 2.82 Å, and opposed in all of the Ti2–Ti3 pairs at 3.80 Å and in none of the Ti1–Ti3 pairs at 3.94 Å. The spins form alternating (010) layers, 3.8 Å apart.", "This is the lowest state found from 27 collinear starts. The list's distances and energies, per Ti, are from rougher runs with fewer k-points, on the structure relaxed from parallel spins. With the two compared states relaxed and with the full k-points, this state lies 4.6 meV per Ti below parallel spins. The list leaves out further states, from +3.4 up."]}}